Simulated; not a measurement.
{"formula": "SrTi11O20", "space_group": "P-1", "property": "magnetic ground state among collinear orders", "method": {"name": "r²SCAN+U (U = 1.4 eV on Ti)", "program": "dft", "known_error": "On oxides and halides with a U in our tests, it told rightly whether a magnet has a net moment or is an antiferromagnet in 158 of 184, missed measured ordered moments by 0.3 μB on average, and gave an order to 10 of 11 that really have none."}, "notes": ["The moments are spins alone, and a site's is that within a sphere whose radius is about 0.4 of its atom's shortest bond.", "A label such as Ti1 counts that element's sites, in the structure's order.", "A U can give moments to a compound with one d electron that really has none, as it does the metal SrVO₃, and VO₂, whose ions really pair."], "caution": "Some of these results are doubtful; see the notes after them.", "values": {"magnetic_order": "antiferromagnetic", "kind_of_order_is_decided_in_this_method": true, "net_moment_μB_per_formula_unit": 0.0, "site_moments_μB": {"Ti1": [0.15, -0.15], "Ti2": [0.1, -0.1], "Ti3": [0.63, -0.63], "Ti4": [0.56, -0.56], "Ti5": [0.44, -0.44], "Ti6": [0.6, -0.6], "Ti7": [0.11, -0.11], "Ti8": [0.04, -0.04], "Ti9": [0.61, -0.61], "Ti10": [0.59, -0.59], "Ti11": [0.05, -0.05]}, "list_of_orders": [{"order": "the ground state's order (spins opposed in none of the Ti5–Ti6 pairs at 3.03 Å, all of the Ti10–Ti9 pairs at 3.06 Å, none of the Ti5–Ti6 pairs at 3.07 Å, all of the Ti3–Ti3 pairs at 3.11 Å and all of the Ti3–Ti4 pairs at 4.15 Å)", "energy_meV_per_magnetic_atom": -10.2}, {"order": "spins opposed in all of the Ti5–Ti6 pairs at 3.03 Å, all of the Ti10–Ti9 pairs at 3.06 Å, none of the Ti5–Ti6 pairs at 3.07 Å, all of the Ti3–Ti3 pairs at 3.11 Å and all of the Ti3–Ti4 pairs at 4.15 Å", "energy_meV_per_magnetic_atom": -10.0}, {"order": "spins opposed in none of the Ti5–Ti6 pairs at 3.03 Å, all of the Ti10–Ti9 pairs at 3.06 Å, all of the Ti5–Ti6 pairs at 3.07 Å, all of the Ti3–Ti3 pairs at 3.11 Å and all of the Ti3–Ti4 pairs at 4.15 Å", "energy_meV_per_magnetic_atom": -9.2}, {"order": "parallel spins", "energy_meV_per_magnetic_atom": 0}]}, "structure": {"cell": {"a": 7.146, "b": 7.779, "c": 13.28, "alpha": 90.52, "beta": 92.99, "gamma": 103.94}, "sites": [["Sr", "2i", 0.0397, 0.1745, 0.2358], ["Ti", "2i", 0.1353, 0.3664, 0.7143], ["Ti", "2i", 0.182, 0.5753, 0.0743], ["Ti", "2i", 0.1812, 0.4268, 0.4861], ["Ti", "2i", 0.1888, 0.0678, 0.5713], ["Ti", "2i", 0.1872, 0.2916, 0.9176], ["Ti", "2i", 0.186, 0.9292, 0.9987], ["Ti", "2i", 0.2031, 0.8116, 0.4208], ["Ti", "2i", 0.4632, 0.569, 0.2906], ["Ti", "2i", 0.4836, 0.7785, 0.635], ["Ti", "2i", 0.4875, 0.0716, 0.791], ["Ti", "2i", 0.4856, 0.7148, 0.8733], ["O", "2i", 0.0021, 0.8313, 0.5213], ["O", "2i", 0.001, 0.3322, 0.0244], ["O", "2i", 0.0045, 0.4071, 0.8271], ["O", "2i", -0.0003, 0.1283, 0.6742], ["O", "2i", 0.003, 0.5517, 0.3985], ["O", "2i", 0.0168, 0.0539, 0.9062], ["O", "2i", 0.3218, 0.6818, 0.517], ["O", "2i", 0.314, 0.9555, 0.6731], ["O", "2i", 0.3224, 0.8787, 0.8798], ["O", "2i", 0.3235, 0.3335, 0.6025], ["O", "2i", 0.3245, 0.5369, 0.9548], ["O", "2i", 0.318, 0.384, 0.3694], ["O", "2i", 0.3345, 0.1843, 0.0244], ["O", "2i", 0.3308, 0.4552, 0.1657], ["O", "2i", 0.3322, 0.8074, 0.099], ["O", "2i", 0.3348, 0.0418, 0.4467], ["O", "2i", 0.3361, 0.2694, 0.7966], ["O", "2i", 0.3467, 0.59, 0.7373], ["O", "2i", 0.3465, 0.7549, 0.3091], ["O", "2i", 0.3795, 0.1278, 0.2311]], "relaxed_in": "r²SCAN+U (U = 1.4 eV on Ti)", "starting_structure": "a calculated one from the Materials Project"}, "ground_state": {"method": "r²SCAN+U", "program": "dft", "energy_above_hull_meV_per_atom": 0}, "notes_on_the_results": {"notes": ["By their coarse meshes of k-points, the list's energies can be several meV off.", "Spins are parallel out to 3.03 Å, and opposed in all of the Ti10–Ti9 pairs at 3.06 Å and in none of the Ti5–Ti6 pairs at 3.07 Å. The pairs that O bridges at over 140° are Ti–O–Ti at 3.90 to 4.15 Å (141 to 164°), all opposed.", "This is the lowest state found from 66 collinear starts. The list's distances and energies, per magnetic atom, are from rougher runs with fewer k-points, on one structure close to the final one. With the two compared states relaxed and with the full k-points, this state lies 12.7 meV per magnetic atom below the state that parallel spins led to. Some spins of a parallel start turned over by themselves, so there is no relaxed parallel state to compare with. The list leaves out further states, from −7.7 up. The atoms that count as magnetic here are 6/11 of the Ti.", "The electrons with a U may settle in several states, and this is the lowest that a search found in this cell."]}}